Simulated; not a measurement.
{"formula": "B6O", "space_group": "R-3m", "property": "electric field gradients and quadrupole couplings", "method": {"name": "r²SCAN", "program": "dft", "known_error": "In our tests on 74 crystals, 83 quadrupole couplings of various elements lay typically 10% from the measured ones, and within 25% four times in five, though small ones can be far off."}, "notes": ["The gradients are for atoms at rest. Vzz is the tensor's principal value of largest size. A coupling is the size of eQVzz/h, for the isotope's tabulated quadrupole moment Q (Stone, IAEA, INDC(NDS)-0833, 2021). A site's number counts its element's sites in the structure's order.", "The remaining notes are on the crystal's structure and ground state.", "The gap in r²SCAN is typically 20 to 30% too narrow, by our tests."], "structure": {"cell": {"a": 5.372, "c": 12.28}, "sites": [["B", "18h", 0.1104, 0.8896, 0.3875], ["B", "18h", 0.1581, 0.8419, 0.1404], ["O", "6c", 0, 0, 0.122]], "relaxed_in": "r²SCAN", "starting_structure": "a measured one from the Crystallography Open Database"}, "values": {"sites": {"B1": {"Vzz_1e21_V_per_m2": -1.2, "asymmetry": 0.11, "Vzz_axis": "towards a neighbouring B", "isotope": "11B", "quadrupole_coupling_size_MHz": 1.18, "highest_NQR_line_MHz": 0.59}, "B2": {"Vzz_1e21_V_per_m2": 1.23, "asymmetry": 0.12, "Vzz_axis": "towards a neighbouring O", "isotope": "11B", "quadrupole_coupling_size_MHz": 1.21, "highest_NQR_line_MHz": 0.606}, "O": {"Vzz_1e21_V_per_m2": -14.5, "asymmetry": 0.0, "isotope": "17O", "quadrupole_coupling_size_MHz": 9.0, "highest_NQR_line_MHz": 2.7}}}, "ground_state": {"method": "r²SCAN", "program": "dft", "energy_above_hull_meV_per_atom": 0, "magnetic_order": "none"}, "notes_on_the_results": {"notes": ["By Löwdin's projections, B1's p orbital along the axis of Vzz holds 0.94 electrons, and the two across it 0.73 each on average; B2's p orbital along the axis of Vzz holds 0.60 electrons, and the two across it 0.80 each on average. These counts move charge from anions to cations, so they compare only between sites with like neighbours, and to about 0.03 electron. They can explain a change of tens of percent in a gradient, but no smaller one."]}, "run_times": {"this_property": ["r²SCAN single point with electric field gradients (14 atoms, 432 k-points): 2 s on 4 vCPUs (AMD EPYC).", "r²SCAN single point (14 atoms, 432 k-points): 3 s on 4 vCPUs (AMD EPYC).", "Together these used 20 vCPU-seconds."]}}